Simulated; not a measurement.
{"material": "Sb(0001) on HfO₂(001) (tetragonal zirconia structure)", "family": "metal films on oxides and halides", "design": {"metal": "Sb(0001)", "substrate": "t-HfO2(001)"}, "interface": "Sb(0001) on HfO₂(001) (tetragonal zirconia structure)", "metal_structure": "α-arsenic", "model": "A clean film on a clean face, at 0 K. It is strained to a common cell with at least six of its atoms to a layer, and never to a smaller one or a multiple of that, even where the two lattices match, so it usually meets the face at many different sites. The work of adhesion is the work to part them, or twice the metal's surface energy if that is less. The contact angle follows from it by the Young–Dupré equation.", "method": "r²SCAN+rVV10 with PAW at 450 eV, in the DFT code. The learned potential PET-MAD searched for the face's reconstruction and the film's placing, and DFT relaxed the lowest that it found, with the ceramic's lower half held and the film's outer layers rigid. There is no dipole correction. The metal's surface energy is for the film's own strain, by r²SCAN+rVV10, with its own PAW datasets and a smooth cutoff centred on 300 eV. The crystal was strained in the plane as the film is, and its planes' spacing was relaxed. A slab of eight such planes, with one cell in the plane and so no room to reconstruct, was relaxed along its normal, and counted from that crystal. Left free, its planes had moved sideways by under 0.5 Å. With no strain that method gives 0.29 J/m², against 0.30 at 450 eV in the DFT code. Each material's crystal, the ceramic's surface energy and an insulator's band edges were calculated once beforehand, and aren't among this design's timed runs. The crystals and edges are from the DFT code, and a surface energy whose method isn't given above is from the DFT code.", "check_against_measurements": {"summary": "The work of adhesion was compared with published wetting, mostly read at second hand (Harding 1970, Ogino 1973, Li 1992, Gladkikh 2015, and others). Nearly all is of liquid drops, whose works were divided by 0.78, the median ratio of the liquids' measured tensions to the calculated surface energies. On 46 pairs, changes were 0.73 J/m² off, against 0.84 for predicting none, but changes of substrate alone were no better than predicting none, and Fe, Co and Ni on silica came out about 1 J/m² too low. So the least change is supported only for a change of metal. A single contact angle, fitted to all pairs, does better, at 0.60. Pairs that reacted in the laboratory were left out, though some are allowed here, such as Ti on MgO. The angle was not scored, and the height and the barrier are unchecked. Three pairs that were found later, on Y₂O₃ and BaTiO₃, were missed by 0.4 to 0.6 J/m², and leave those figures nearly as they are. Only 16 of the listed crystals were compared, so the rest are unchecked, as are films of Sb, Bi and compounds.", "properties": {"work of adhesion": {"bar": "missed, with an error in a change of 0.73 J/m² where at most 0.45 was allowed, and 73% of signs right where 80% were needed", "least_change_taken_as_resolved": "0.8 J/m²"}}, "failed": {"a work of adhesion's change between two substrates": "an error in a change of 0.68 J/m², against a bar of 0.45 and 0.60 for predicting no change"}}, "caution": "Some of these results are doubtful; see the notes after them.", "work_of_adhesion_J_per_m2": 0.36, "work_to_part_J_per_m2": 0.36, "work_to_part_before_sides_relax_J_per_m2": 0.38, "work_to_part_by_PET_MAD_J_per_m2": 0.25, "given_back_as_sides_relax_J_per_m2": {"film": 0.01, "ceramic": 0.01}, "contact_angle_degrees": 45, "metal_surface_energy_J_per_m2": 0.21, "ceramic_surface_energy_mean_of_both_faces_J_per_m2": null, "first_layer_above_highest_ceramic_atom_angstrom": 2.67, "first_layer_to_nearest_ceramic_atom": {"Sb–O": {"least_angstrom": 3.17, "mean_angstrom": 3.28, "film_atoms": 7, "film_atoms_near_the_least": 7, "near_means_within_angstrom": 0.35}, "Sb–Hf": {"least_angstrom": 3.64, "mean_angstrom": 3.76, "film_atoms": 7, "film_atoms_near_the_least": 7, "near_means_within_angstrom": 0.35}}, "in_the_top_angstrom_of_a_cell_of_the_bare_face": "1 O and 1 Hf", "area_angstrom2": 101.9, "film_principal_strains": [-0.0479, -0.0576], "angle_as_laid_between_film_shortest_in_plane_bond_and_face_shortest_repeat_degrees": 0.0, "k_mesh": [4, 2, 1], "electron_barrier_with_HSE06_edges_eV": 1.72, "ceramic_HSE06_gap_on_its_mesh_eV": 6.36, "barrier_range_over_the_middle_atoms_eV": 0.35, "barrier_definition": "The bulk's HSE06 conduction edge, lined up on the electrostatic potential at the slab's middle atoms, less the slab's r²SCAN+rVV10 Fermi level. The range is the span of those atoms' line-ups. That span is between single sites of a thin, relaxed slab, and isn't the mean's error. In 173 test designs the innermost atoms alone moved the mean by at most about 0.25 eV.", "bulk_HSE06_and_r2SCAN_edges_seconds_on_16_CPUs": 11, "crystals": ["Sb is indexed in R-3m, with a = 4.328 Å, c = 11.344 Å, as DFT relaxed it. It started from the Crystallography Open Database's entry 9009655, which PET-MAD relaxed first."], "structure_relaxed_by_PET_MAD": {"cell_angstrom": [[-7.137, 0.0, 0.0], [-3.569, -14.274, 0.0], [0.0, 0.0, 33.431]], "elements": ["O", "O", "O", "O", "O", "O", "O", "O", "Hf", "Hf", "Hf", "Hf", "Hf", "Hf", "Hf", "Hf", "O", "O", "O", "O", "O", "O", "O", "O", "O", "O", "O", "O", "O", "O", "O", "O", "Hf", "Hf", "Hf", "Hf", "Hf", "Hf", "Hf", "Hf", "O", "O", "O", "O", "O", "O", "O", "O", "O", "O", "O", "O", "O", "O", "O", "O", "Hf", "Hf", "Hf", "Hf", "Hf", "Hf", "Hf", "Hf", "O", "O", "O", "O", "O", "O", "O", "O", "O", "O", "O", "O", "O", "O", "O", "O", "Hf", "Hf", "Hf", "Hf", "Hf", "Hf", "Hf", "Hf", "O", "O", "O", "O", "O", "O", "O", "O", "Sb", "Sb", "Sb", "Sb", "Sb", "Sb", "Sb", "Sb", "Sb", "Sb", "Sb", "Sb", "Sb", "Sb", "Sb", "Sb", "Sb", "Sb", "Sb", "Sb", "Sb", "Sb", "Sb", "Sb", "Sb", "Sb", "Sb", "Sb", "Sb", "Sb", "Sb", "Sb", "Sb", "Sb", "Sb", "Sb", "Sb", "Sb", "Sb", "Sb", "Sb", "Sb"], "positions_angstrom": [[-5.413, -10.703, 5.5], [-5.413, -7.135, 5.5], [-5.413, -3.566, 5.5], [-8.982, -10.703, 5.5], [-1.844, -7.135, 5.5], [-1.844, -3.566, 5.5], [-5.413, -14.272, 5.5], [-8.982, -14.272, 5.5], [-7.2, -10.704, 6.44], [-7.2, -7.135, 6.44], [-7.2, -3.566, 6.44], [-3.631, -10.704, 6.44], [-3.631, -7.135, 6.44], [-3.631, -3.566, 6.44], [-7.2, -14.272, 6.44], [-3.631, -14.272, 6.44], [-7.196, -8.92, 7.374], [-7.196, -5.351, 7.374], [-7.196, -1.782, 7.374], [-3.628, -8.92, 7.374], [-3.628, -5.351, 7.374], [-3.628, -1.782, 7.374], [-7.196, -12.488, 7.374], [-3.628, -12.488, 7.374], [-5.396, -10.704, 8.092], [-5.396, -7.136, 8.092], [-5.396, -3.567, 8.092], [-8.965, -10.704, 8.092], [-1.828, -7.136, 8.092], [-1.828, -3.567, 8.092], [-5.396, -14.273, 8.092], [-8.965, -14.273, 8.092], [-5.349, -8.92, 9.068], [-5.349, -5.351, 9.068], [-5.349, -1.782, 9.068], [-8.918, -8.92, 9.068], [-1.78, -5.351, 9.068], [-1.78, -1.782, 9.068], [-5.349, -12.488, 9.068], [-8.918, -12.488, 9.068], [-7.137, -8.922, 10.091], [-7.137, -5.353, 10.091], [-7.137, -1.784, 10.091], [-3.569, -8.922, 10.091], [-3.569, -5.353, 10.091], [-3.569, -1.784, 10.091], [-7.137, -12.49, 10.091], [-3.569, -12.49, 10.091], [-5.366, -10.707, 10.738], [-5.363, -7.139, 10.736], [-5.363, -3.572, 10.736], [-8.931, -10.709, 10.731], [-1.795, -7.142, 10.737], [-1.794, -3.574, 10.735], [-1.796, -0.006, 10.736], [-5.361, -0.005, 10.729], [-7.133, -10.724, 11.698], [-7.131, -7.144, 11.694], [-7.13, -3.589, 11.696], [-3.563, -10.727, 11.69], [-3.563, -7.144, 11.698], [-3.56, -3.589, 11.693], [-7.13, -14.285, 11.697], [-10.697, -14.281, 11.688], [-7.268, -8.93, 12.668], [-7.463, -5.37, 12.66], [-7.279, -1.794, 12.655], [-3.708, -8.938, 12.658], [-3.893, -5.362, 12.66], [-3.703, -1.802, 12.667], [-7.45, -12.504, 12.655], [-3.906, -12.504, 12.657], [-5.662, -10.718, 13.507], [-5.644, -7.146, 13.498], [-5.668, -3.582, 13.488], [-9.214, -10.724, 13.468], [-2.095, -7.151, 13.491], [-2.08, -3.585, 13.497], [-5.667, -14.289, 13.508], [-9.218, -14.283, 13.468], [-5.922, -8.928, 14.398], [-5.317, -5.358, 14.367], [-5.925, -1.788, 14.375], [-9.486, -8.945, 14.376], [-1.748, -5.371, 14.367], [-2.362, -1.804, 14.399], [-5.316, -12.503, 14.372], [-8.888, -12.504, 14.352], [-7.679, -8.925, 15.34], [-7.137, -5.371, 15.328], [-7.665, -1.775, 15.329], [-4.088, -8.953, 15.33], [-3.569, -5.352, 15.329], [-4.119, -1.801, 15.34], [-7.152, -12.502, 15.325], [-3.556, -12.503, 15.319], [-5.538, -4.34, 18.094], [-2.017, -2.332, 18.08], [-5.569, -0.215, 18.032], [-5.588, -8.357, 18.078], [-9.105, -6.351, 18.093], [-5.52, -12.484, 18.091], [-9.138, -10.475, 18.034], [-3.196, -4.344, 19.736], [-6.755, -2.267, 19.65], [-3.21, -0.256, 19.66], [-3.188, -8.423, 19.647], [-6.766, -6.347, 19.739], [-10.302, -12.482, 19.713], [-6.778, -10.435, 19.659], [-7.941, -4.33, 22.64], [-4.372, -2.29, 22.64], [-0.804, -0.251, 22.64], [-7.941, -8.408, 22.64], [-4.372, -6.369, 22.64], [-7.941, -12.486, 22.64], [-4.372, -10.447, 22.64], [-5.562, -4.33, 24.15], [-1.993, -2.291, 24.15], [-5.562, -0.251, 24.15], [-5.562, -8.408, 24.15], [-9.13, -6.369, 24.15], [-5.562, -12.487, 24.15], [-9.13, -10.447, 24.15], [-3.183, -4.33, 26.421], [-6.751, -2.291, 26.421], [-3.183, -0.251, 26.421], [-3.183, -8.408, 26.421], [-6.751, -6.369, 26.421], [-10.32, -12.487, 26.421], [-6.751, -10.447, 26.421], [-7.941, -4.33, 27.931], [-4.372, -2.29, 27.931], [-0.804, -0.251, 27.931], [-7.941, -8.408, 27.931], [-4.372, -6.369, 27.931], [-7.941, -12.486, 27.931], [-4.372, -10.447, 27.931]]}, "structure_relaxed_by_DFT": {"cell_angstrom": [[-7.137, 0.0, 0.0], [-3.569, -14.274, 0.0], [0.0, 0.0, 33.431]], "elements": ["O", "O", "O", "O", "O", "O", "O", "O", "Hf", "Hf", "Hf", "Hf", "Hf", "Hf", "Hf", "Hf", "O", "O", "O", "O", "O", "O", "O", "O", "O", "O", "O", "O", "O", "O", "O", "O", "Hf", "Hf", "Hf", "Hf", "Hf", "Hf", "Hf", "Hf", "O", "O", "O", "O", "O", "O", "O", "O", "O", "O", "O", "O", "O", "O", "O", "O", "Hf", "Hf", "Hf", "Hf", "Hf", "Hf", "Hf", "Hf", "O", "O", "O", "O", "O", "O", "O", "O", "O", "O", "O", "O", "O", "O", "O", "O", "Hf", "Hf", "Hf", "Hf", "Hf", "Hf", "Hf", "Hf", "O", "O", "O", "O", "O", "O", "O", "O", "Sb", "Sb", "Sb", "Sb", "Sb", "Sb", "Sb", "Sb", "Sb", "Sb", "Sb", "Sb", "Sb", "Sb", "Sb", "Sb", "Sb", "Sb", "Sb", "Sb", "Sb", "Sb", "Sb", "Sb", "Sb", "Sb", "Sb", "Sb", "Sb", "Sb", "Sb", "Sb", "Sb", "Sb", "Sb", "Sb", "Sb", "Sb", "Sb", "Sb", "Sb", "Sb"], "positions_angstrom": [[-5.413, -10.703, 5.5], [-5.413, -7.135, 5.5], [-5.413, -3.566, 5.5], [-8.982, -10.703, 5.5], [-1.844, -7.135, 5.5], [-1.844, -3.566, 5.5], [-5.413, -14.272, 5.5], [-8.982, -14.272, 5.5], [-7.2, -10.704, 6.44], [-7.2, -7.135, 6.44], [-7.2, -3.566, 6.44], [-3.631, -10.704, 6.44], [-3.631, -7.135, 6.44], [-3.631, -3.566, 6.44], [-7.2, -14.272, 6.44], [-3.631, -14.272, 6.44], [-7.196, -8.92, 7.374], [-7.196, -5.351, 7.374], [-7.196, -1.782, 7.374], [-3.628, -8.92, 7.374], [-3.628, -5.351, 7.374], [-3.628, -1.782, 7.374], [-7.196, -12.488, 7.374], [-3.628, -12.488, 7.374], [-5.396, -10.704, 8.092], [-5.396, -7.136, 8.092], [-5.396, -3.567, 8.092], [-8.965, -10.704, 8.092], [-1.828, -7.136, 8.092], [-1.828, -3.567, 8.092], [-5.396, -14.273, 8.092], [-8.965, -14.273, 8.092], [-5.349, -8.92, 9.068], [-5.349, -5.351, 9.068], [-5.349, -1.782, 9.068], [-8.918, -8.92, 9.068], [-1.78, -5.351, 9.068], [-1.78, -1.782, 9.068], [-5.349, -12.488, 9.068], [-8.918, -12.488, 9.068], [-7.137, -8.922, 10.091], [-7.137, -5.353, 10.091], [-7.137, -1.784, 10.091], [-3.569, -8.922, 10.091], [-3.569, -5.353, 10.091], [-3.569, -1.784, 10.091], [-7.137, -12.49, 10.091], [-3.569, -12.49, 10.091], [-5.368, -10.703, 10.72], [-5.365, -7.14, 10.718], [-5.365, -3.568, 10.718], [-8.931, -10.706, 10.71], [-1.796, -7.141, 10.718], [-1.796, -3.569, 10.718], [-1.799, -0.006, 10.72], [-5.362, -0.003, 10.709], [-7.133, -10.713, 11.706], [-7.129, -7.135, 11.699], [-7.131, -3.579, 11.703], [-3.56, -10.719, 11.692], [-3.562, -7.136, 11.703], [-3.561, -3.58, 11.7], [-7.132, -14.276, 11.706], [-10.697, -14.27, 11.692], [-7.28, -8.919, 12.65], [-7.478, -5.361, 12.636], [-7.284, -1.782, 12.634], [-3.715, -8.932, 12.634], [-3.909, -5.353, 12.636], [-3.711, -1.795, 12.651], [-7.46, -12.494, 12.632], [-3.927, -12.494, 12.632], [-5.679, -10.71, 13.487], [-5.654, -7.136, 13.473], [-5.674, -3.572, 13.462], [-9.217, -10.719, 13.434], [-2.106, -7.142, 13.464], [-2.086, -3.579, 13.474], [-5.678, -14.28, 13.487], [-9.217, -14.27, 13.433], [-5.921, -8.916, 14.396], [-5.336, -5.346, 14.365], [-5.912, -1.773, 14.366], [-9.481, -8.942, 14.367], [-1.767, -5.369, 14.367], [-2.353, -1.798, 14.397], [-5.334, -12.494, 14.373], [-8.901, -12.495, 14.349], [-7.68, -8.918, 15.303], [-7.158, -5.37, 15.288], [-7.651, -1.752, 15.285], [-4.083, -8.964, 15.286], [-3.59, -5.344, 15.288], [-4.112, -1.796, 15.303], [-7.173, -12.495, 15.29], [-3.57, -12.495, 15.272], [-5.567, -4.314, 18.003], [-2.047, -2.362, 18.0], [-5.614, -0.205, 17.914], [-5.615, -8.333, 18.001], [-9.135, -6.38, 18.006], [-5.532, -12.482, 18.006], [-9.183, -10.491, 17.914], [-3.226, -4.372, 19.64], [-6.78, -2.245, 19.545], [-3.251, -0.262, 19.529], [-3.212, -8.45, 19.546], [-6.793, -6.322, 19.64], [-10.316, -12.485, 19.613], [-6.821, -10.431, 19.53], [-7.957, -4.33, 22.567], [-4.388, -2.291, 22.567], [-0.82, -0.252, 22.567], [-7.957, -8.408, 22.567], [-4.388, -6.369, 22.567], [-7.957, -12.487, 22.567], [-4.388, -10.448, 22.567], [-5.578, -4.33, 24.077], [-2.009, -2.291, 24.077], [-5.578, -0.252, 24.077], [-5.578, -8.408, 24.077], [-9.146, -6.369, 24.077], [-5.578, -12.487, 24.077], [-9.146, -10.448, 24.077], [-3.199, -4.33, 26.348], [-6.767, -2.291, 26.348], [-3.199, -0.252, 26.348], [-3.199, -8.408, 26.348], [-6.767, -6.369, 26.348], [-10.336, -12.487, 26.348], [-6.767, -10.448, 26.348], [-7.957, -4.33, 27.859], [-4.388, -2.291, 27.859], [-0.82, -0.252, 27.859], [-7.957, -8.408, 27.859], [-4.388, -6.369, 27.859], [-7.957, -12.487, 27.859], [-4.388, -10.448, 27.859]]}, "notes_on_the_results": {"warnings": ["To fit the cell, the film's area is reduced by over 5%. The metal's surface energy is that strained film's. The comparison with measurements used unstrained ones, so it doesn't test this one.", "The work to part, the contact angle and any cap on the work of adhesion are the strained film's too. A thick film or a drop would shed the strain, and its values would need a less strained cell."], "why_null": "Values of ceramic_surface_energy_mean_of_both_faces_J_per_m2 that aren't known to be sound are left out."}, "run_times": ["search of a film's placings with PET-MAD (138 atoms): 227 s on 16 vCPUs (AMD EPYC).", "r²SCAN+rVV10 relaxation of a slab, 5 runs (42 to 138 atoms): 63 to 590 s each on 16 vCPUs (AMD EPYC, Intel Xeon).", "r²SCAN+rVV10 levels of a slab (138 atoms): 146 s on 16 vCPUs (AMD EPYC).", "r²SCAN+rVV10 relaxation of a metal's crystal and slab, 4 runs (8 atoms): 15 to 61 s each on 16 vCPUs (AMD EPYC, Intel Xeon)."]}